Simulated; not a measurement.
{"formula": "KCuBr3", "space_group": "P2_1/c", "property": "relaxed structure and formation energy", "method": {"name": "r²SCAN+rVV10", "program": "dft"}, "notes": ["A learned potential took the relaxation's first steps, and DFT finished it. No distortion of lower symmetry was looked for, except any that an order of spins or orbitals brings, so the crystal may be unstable against one.", "The hull is built from a list of measured and predicted phases of these elements, in the same method. Most of those were relaxed by a learned potential and then loosely by DFT, which in a few left the potential's cell as it was.", "In our tests the cohesive energies of 22 transition metals missed by 0.4 eV per atom on average, and a compound carries its elements' errors in proportion.", "A label such as Br1 counts that element's sites, in the structure's order.", "The formation energy is relative to bcc K, fcc Cu and solid Br₂.", "Without a U, the gap in r²SCAN+rVV10 of a compound with moments on an open d shell can be several times too narrow.", "r²SCAN+rVV10 can choose the wrong magnetic order, or give one to a crystal that really has none."], "caution": "Some of these results are doubtful; see the notes after them.", "structure": {"cell": {"a": 4.173, "b": 14.413, "c": 9.119, "beta": 96.82}, "sites": [["K", "4e", 0.2707, 0.1704, 0.0614], ["Cu", "4e", 0.259, 0.5501, 0.8396], ["Br", "4e", 0.2289, 0.7029, 0.7327], ["Br", "4e", 0.1961, 0.5074, 0.3267], ["Br", "4e", 0.3126, 0.1002, 0.4659]], "relaxed_in": "r²SCAN+rVV10", "before_relaxation": {"source": "a guess, made by putting other elements into another crystal's structure, and relaxing or resizing it with learned potentials", "space_group": "P2_1/c", "cell": {"a": 4.429, "b": 14.295, "c": 9.393, "beta": 102.03}, "sites": [["K", "4e", 0.2457, 0.1657, 0.0716], ["Cu", "4e", 0.2295, 0.5543, 0.8453], ["Br", "4e", 0.197, 0.7085, 0.7483], ["Br", "4e", 0.2043, 0.5044, 0.3295], ["Br", "4e", 0.3227, 0.0977, 0.4622]]}}, "values": {"formation_energy_eV_per_atom": -1.048, "energy_above_hull_meV_per_atom": 0, "cohesive_energy_eV_per_atom": 2.95, "band_gap_eV": 0.87, "gap_is_direct": false, "least_direct_gap_eV": 0.93, "density_g_per_cm3": 4.18, "volume_Å3_per_atom": 27.23, "magnetic_order": "antiferromagnetic", "kind_of_order_is_decided_in_this_method": true, "net_moment_μB_per_formula_unit": 0.0, "dimensions_of_bonding": 3, "is_polar": false, "nearest_neighbours_Å": {"Cu–Br": 2.41, "K–Br": 3.21}, "neighbours": {"K": "9 Br at 3.21 to 3.81 Å", "Cu": "6 Br (4 at 2.41 to 2.47 and 2 at 3.00 to 3.22 Å) [CuBr₆ octahedron, uneven bonds, angles 81 to 100°]", "Br1": "1 Cu at 2.41 Å and 4 K at 3.21 to 3.62 Å", "Br2": "2 Cu at 2.43 and 3.00 Å and 3 K (1 at 3.29, 1 at 3.31 and 1 at 3.33 Å)", "Br3": "3 Cu (1 at 2.45, 1 at 2.47 and 1 at 3.22 Å, the nearest two 96° apart) and 2 K at 3.43 and 3.81 Å"}, "shortest_distances_of_other_pairs_Å": {"Cu–Cu": 3.64}, "lowest_mixture_of_other_formulas": [{"formula": "CuBr2", "space_group": "C2/m", "share_of_atoms": 0.6, "formation_energy_eV_per_atom": -0.422, "structure_is_from": "the Materials Project"}, {"formula": "KBr", "space_group": "Fm-3m", "share_of_atoms": 0.4, "formation_energy_eV_per_atom": -1.979, "structure_is_from": "the Materials Project"}], "energy_above_that_mixture_meV_per_atom": -3}, "notes_on_the_results": {"notes": ["Through its 6 Br, Cu shares edges with 4 Cu. That count leaves out K.", "Learned potentials relaxed some other structures of this formula and put them higher, and DFT didn't calculate them, so one may still be lower.", "The band gap is indirect, from the zone-boundary point k = (0, 0, 0.5) to the zone-boundary point k = (0.5, 0, 0). The least direct gap lies at the zone-boundary point k = (0, 0, 0.5). Here k is in the reciprocal axes of the conventional cell."], "on_the_method": {"known_error": "On compounds with a large volume per atom in our tests, it missed measured formation enthalpies by 0.06 eV per atom and volumes by 1.7% on average. Its competing phases and elements may have used any of our builds. Put on one zero, their energies agreed within 0.13 meV per atom in nine of ten, but about one magnetic run in fifty ended in another state."}}, "run_times": {"relaxation_and_ground_state": ["The learned potential PET-MAD, first guess at the structure, which DFT may not use (20 atoms): 22 s on 4 vCPUs (AMD EPYC).", "r²SCAN+rVV10 single point, 24 runs (spin-polarised): from 6 s (20 atoms, 24 k-points, light settings) to 64 s (20 atoms, 80 k-points) on 16 vCPUs, summing to 8.9 min.", "r²SCAN+rVV10 single point (20 atoms, 24 k-points, light settings): 23 s on 4 vCPUs (Intel Xeon).", "r²SCAN+rVV10 relaxation, 4 runs (20 atoms, 36 k-points, spin-polarised): from 40 s (2 steps) to 1.7 min (6 steps) on 16 vCPUs (Intel Xeon), summing to 3.9 min.", "r²SCAN+rVV10 single point with band energies, 2 runs (20 atoms, 80 k-points, spin-polarised): 2.0 min (bands at 83 k-points) and 3.4 min (bands at 110 k-points) on 16 vCPUs (Intel Xeon).", "Together these used 4.9 vCPU-hours."]}}